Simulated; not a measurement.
{"material": "Bi₂Te₂Se on In₂Se₃-tet", "family": "stacked monolayers of unlike semiconductors", "design": {"first": "In2Se3-tet", "second": "Bi2Te2Se"}, "what": "The band offsets of one monolayer on another. The barrier for an electron is the second sheet's conduction edge less the first's, and for a hole the first's valence edge less the second's. Where a sheet's two faces are of different elements, the one named last faces the other sheet. A polar sheet's free structure may be given either way up. No sheet's stability was tested. Structures are Cartesian, in Å.", "method": "The programs are VASP 6.6.1 (our patched build r9) and our DFT code, both without spin polarisation. Each free sheet is relaxed in r²SCAN+rVV10 in VASP, within its structure type, after a rough relaxation in PBEsol. Its band edges against the vacuum are from HSE06 in VASP, plus a shift by spin–orbit coupling. Its r²SCAN edges, which are given for comparison, are also VASP's, without the coupling. For In₂Se₃-tet, the spin–orbit shift is from r²SCAN in VASP. The rise in the vacuum level across In₂Se₃-tet is from HSE06 in VASP, without the coupling. For Bi₂Te₂Se, the spin–orbit shift is the difference between HSE06's bands with and without the coupling, in our DFT code. That sheet's bands are then interpolated onto a finer k-mesh, with the help of r²SCAN's bands with the coupling, also from our DFT code. A slightly strained common cell gives the spacing, the binding and the dipole that joining makes, which is added to the offsets. The stack is relaxed in r²SCAN+rVV10 in VASP, with no dipole correction, and then in our DFT code, with a dipole correction, to forces of 0.03 eV/Å. Its binding and dipole are from single points in r²SCAN+rVV10 in our DFT code, with a dipole correction and without spin–orbit coupling. The common cell stands for a twisted or incommensurate stack, on which the spacing and binding depend. The sheets' mixing of states and screening of each other are left out, as are excitons, and an alloy is one ordered cell. The check against measurements used only VASP, with spin–orbit shifts from r²SCAN, so the steps in our DFT code are untested against measurement.", "check_against_measurements": {"summary": "No barrier for electrons was scored against a measurement in this family. Five between dichalcogenides of Mo, W or Pt were missed by 0.07 eV on average (Baranowski 2017, Li 2021, Catanzaro 2023, Zhao 2024, Zhang 2025). The one that was found for another sheet, from MoS₂ into BN, is converted from two measurements for holes that disagree (Xing 2020, Huberich 2026), and the calculation is 1.3 eV under their mean. The barrier for holes failed its check, mostly through doubtful measurements that it missed by up to 2.8 eV, as from WSe₂ into SnS₂ (Zribi 2019). It was 0.4 to 0.5 eV too small into BN from three dichalcogenides (Ulstrup 2019, Sushko 2020, Magorrian 2022), and 0.4 too large from MoSe₂ into PbI₂ (Xiao 2020). From WS₂ into GaS it is 0.97 eV, against 0.58 for stoichiometric GaS and 0.92 for a sulphur-poor film (Lu 2021). The least change below is a guess from those misses. No binding energy was checked.", "properties": {"barrier for electrons": {"bar": "unchecked", "least_change_taken_as_resolved": "0.6 eV"}}, "failed": {"barrier for holes": "an error in a change of 1.12 eV, against a bar of 0.35 and 1.07 for predicting no change, mostly through three doubtful measurements among nine"}}, "caution": "Some of these results are doubtful; see the notes after them.", "first": {"name": "In2Se3-tet", "formula": "In2Se3", "structure_type": "the polar α form, whose octahedral In is nearer the other sheet for oct, and whose tetrahedral In for tet", "edges_against_the_facing_vacuum_eV": {"r2SCAN": {"valence": -5.31, "conduction": -4.104}, "HSE06": {"valence": -5.556, "conduction": -3.999}, "HSE06_with_spin_orbit_shift": {"valence": -5.501, "conduction": -3.997}}, "edges_in_this_cell's_zone": ["Γ", "Γ"], "gap_eV": 1.504, "least_direct_gap_eV": 1.504, "vacuum_rise_from_far_to_facing_side_eV": -1.433, "before_relaxing": {"symbols": ["Se", "In", "Se", "In", "Se"], "cell": [[4.0348, 0.0, 0.0], [-2.0174, 3.494239, 0.0], [0.0, 0.0, 20.217328]], "positions": [[0.0, 0.0, 7.0], [0.0, 2.329493, 8.199109], [0.0, 2.329493, 10.819109], [2.0174, 1.164746, 12.018218], [0.0, 0.0, 13.217328]]}, "relaxed": {"symbols": ["Se", "In", "Se", "In", "Se"], "cell": [[4.032916, 0.0, 0.0], [-2.016458, 3.492607, 0.0], [0.0, 0.0, 20.744168]], "positions": [[0.0, 0.0, 7.0], [-0.0, 2.328405, 8.237844], [-0.0, 2.328405, 10.748834], [2.016458, 1.164202, 12.42927], [0.0, 0.0, 13.744168]]}}, "second": {"name": "Bi2Te2Se", "formula": "Bi2Te2Se", "structure_type": "five planes, like Bi₂Te₃", "edges_against_the_facing_vacuum_eV": {"r2SCAN": {"valence": -5.644, "conduction": -4.463}, "HSE06": {"valence": -5.813, "conduction": -4.451}, "HSE06_with_spin_orbit_shift": {"valence": -5.609, "conduction": -5.103}}, "edges_in_this_cell's_zone": ["0.14 Å⁻¹ from Γ", "Γ"], "gap_eV": 0.506, "least_direct_gap_eV": 0.747, "vacuum_rise_from_far_to_facing_side_eV": 0.0, "before_relaxing": {"symbols": ["Te", "Bi", "Se", "Bi", "Te"], "cell": [[4.5, 0.0, 0.0], [-2.25, 3.897114, 0.0], [0.0, 0.0, 19.19308]], "positions": [[0.0, 0.0, 7.0], [0.0, 2.598076, 8.5], [2.25, 1.299038, 9.59654], [0.0, 0.0, 10.69308], [0.0, 2.598076, 12.19308]]}, "relaxed": {"symbols": ["Te", "Bi", "Se", "Bi", "Te"], "cell": [[4.287766, 0.0, 0.0], [-2.143883, 3.713314, 0.0], [0.0, 0.0, 21.246226]], "positions": [[0.0, 0.0, 7.0], [0.0, 2.475543, 8.760946], [2.143883, 1.237771, 10.623113], [-0.0, 0.0, 12.48528], [0.0, 2.475543, 14.246226]]}}, "alignment": "type II, with electrons in Bi₂Te₂Se and holes in In₂Se₃-tet, 0.39 eV apart", "barriers_from_first_into_second_eV": {"electron": -1.11, "hole": 0.112}, "stack": {"principal_strains": [[0.0108, 0.0108], [-0.0105, -0.0105]], "spacing_A": 3.524, "rigid_binding_meV_per_A2": 12.91, "rise_of_second_sheet_by_the_dipole_eV": -0.004, "before_relaxing": {"symbols": ["Se", "In", "Se", "In", "Se", "Se", "In", "Se", "In", "Se", "Se", "In", "Se", "In", "Se", "Se", "In", "Se", "In", "Se", "Se", "In", "Se", "In", "Se", "Se", "In", "Se", "In", "Se", "Se", "In", "Se", "In", "Se", "Se", "In", "Se", "In", "Se", "Se", "In", "Se", "In", "Se", "Se", "In", "Se", "In", "Se", "Se", "In", "Se", "In", "Se", "Se", "In", "Se", "In", "Se", "Se", "In", "Se", "In", "Se", "Te", "Bi", "Se", "Bi", "Te", "Te", "Bi", "Se", "Bi", "Te", "Te", "Bi", "Se", "Bi", "Te", "Te", "Bi", "Se", "Bi", "Te", "Te", "Bi", "Se", "Bi", "Te", "Te", "Bi", "Se", "Bi", "Te", "Te", "Bi", "Se", "Bi", "Te", "Te", "Bi", "Se", "Bi", "Te", "Te", "Bi", "Se", "Bi", "Te", "Te", "Bi", "Se", "Bi", "Te", "Te", "Bi", "Se", "Bi", "Te", "Te", "Bi", "Se", "Bi", "Te"], "cell": [[14.6979, 0.0, 0.0], [-7.348949, 12.728755, 0.0], [0.0, 0.0, 31.419394]], "positions": [[-3.391822, 11.74962, 13.744168], [-1.695911, 10.117728, 12.506324], [-1.695911, 10.117728, 9.995334], [-3.957127, 9.464972, 8.314898], [-3.391822, 11.74962, 7.0], [0.565305, 10.770485, 13.744168], [2.261216, 9.138593, 12.506324], [2.261216, 9.138593, 9.995334], [0.0, 8.485837, 8.314898], [0.565305, 10.770485, 7.0], [4.522431, 9.79135, 13.744168], [6.218343, 8.159458, 12.506324], [6.218343, 8.159458, 9.995334], [3.957127, 7.506702, 8.314898], [4.522431, 9.79135, 7.0], [8.479558, 8.812215, 13.744168], [10.17547, 7.180323, 12.506324], [10.17547, 7.180323, 9.995334], [7.914254, 6.527567, 8.314898], [8.479558, 8.812215, 7.0], [-2.261215, 7.83308, 13.744168], [-0.565303, 6.201188, 12.506324], [-0.565303, 6.201188, 9.995334], [-2.826519, 5.548432, 8.314898], [-2.261215, 7.83308, 7.0], [1.695912, 6.853945, 13.744168], [3.391824, 5.222053, 12.506324], [3.391824, 5.222053, 9.995334], [1.130608, 4.569297, 8.314898], [1.695912, 6.853945, 7.0], [5.653039, 5.87481, 13.744168], [7.348951, 4.242918, 12.506324], [7.348951, 4.242918, 9.995334], [5.087735, 3.590162, 8.314898], [5.653039, 5.87481, 7.0], [9.610166, 4.895675, 13.744168], [11.306078, 3.263783, 12.506324], [11.306078, 3.263783, 9.995334], [9.044862, 2.611027, 8.314898], [9.610166, 4.895675, 7.0], [-1.130607, 3.91654, 13.744168], [0.565304, 2.284648, 12.506324], [0.565304, 2.284648, 9.995334], [13.001989, 1.631892, 8.314898], [-1.130607, 3.91654, 7.0], [2.826519, 2.937405, 13.744168], [4.522431, 1.305513, 12.506324], [4.522431, 1.305513, 9.995334], [2.261215, 0.652757, 8.314898], [2.826519, 2.937405, 7.0], [6.783646, 1.95827, 13.744168], [8.479558, 0.326378, 12.506324], [8.479558, 0.326378, 9.995334], [-1.130607, 12.402377, 8.314898], [6.783646, 1.95827, 7.0], [10.740773, 0.979135, 13.744168], [5.087736, 12.075998, 12.506324], [5.087736, 12.075998, 9.995334], [2.82652, 11.423242, 8.314898], [10.740773, 0.979135, 7.0], [0.0, 0.0, 13.744168], [-5.653038, 11.096863, 12.506324], [-5.653038, 11.096863, 9.995334], [6.783647, 10.444107, 8.314898], [0.0, 0.0, 7.0], [11.333425, 2.291459, 24.419394], [10.1086, 0.17, 22.658448], [8.883775, 2.291459, 20.796281], [11.333425, 2.291459, 18.934114], [10.1086, 0.17, 17.173168], [7.658951, 8.655837, 24.419394], [6.434125, 6.534377, 22.658448], [5.209301, 8.655837, 20.796281], [7.658951, 8.655837, 18.934114], [6.434125, 6.534377, 17.173168], [7.65895, 4.412918, 24.419394], [6.434125, 2.291459, 22.658448], [5.209301, 4.412919, 20.796281], [7.65895, 4.412918, 18.934114], [6.434125, 2.291459, 17.173168], [7.65895, 0.17, 24.419394], [-0.914824, 10.777295, 22.658448], [5.2093, 0.17, 20.796281], [7.65895, 0.17, 18.934114], [-0.914824, 10.777295, 17.173168], [3.984476, 10.777296, 24.419394], [2.75965, 8.655836, 22.658448], [1.534826, 10.777296, 20.796281], [3.984476, 10.777296, 18.934114], [2.75965, 8.655836, 17.173168], [3.984475, 6.534377, 24.419394], [2.75965, 4.412918, 22.658448], [1.534826, 6.534378, 20.796281], [3.984475, 6.534377, 18.934114], [2.75965, 4.412918, 17.173168], [3.984475, 2.291459, 24.419394], [2.75965, 0.17, 22.658448], [1.534825, 2.291459, 20.796281], [3.984475, 2.291459, 18.934114], [2.75965, 0.17, 17.173168], [0.310001, 8.655837, 24.419394], [-0.914825, 6.534377, 22.658448], [-2.139649, 8.655837, 20.796281], [0.310001, 8.655837, 18.934114], [-0.914825, 6.534377, 17.173168], [0.31, 4.412918, 24.419394], [-0.914825, 2.291459, 22.658448], [-2.13965, 4.412919, 20.796281], [0.31, 4.412918, 18.934114], [-0.914825, 2.291459, 17.173168], [0.31, 0.17, 24.419394], [6.434126, 10.777295, 22.658448], [12.55825, 0.17, 20.796281], [0.31, 0.17, 18.934114], [6.434126, 10.777295, 17.173168], [-3.364474, 10.777296, 24.419394], [-4.5893, 8.655836, 22.658448], [-5.814124, 10.777296, 20.796281], [-3.364474, 10.777296, 18.934114], [-4.5893, 8.655836, 17.173168], [-3.364475, 6.534377, 24.419394], [10.1086, 4.412918, 22.658448], [8.883776, 6.534378, 20.796281], [-3.364475, 6.534377, 18.934114], [10.1086, 4.412918, 17.173168]]}, "relaxed": {"symbols": ["Se", "In", "Se", "In", "Se", "Se", "In", "Se", "In", "Se", "Se", "In", "Se", "In", "Se", "Se", "In", "Se", "In", "Se", "Se", "In", "Se", "In", "Se", "Se", "In", "Se", "In", "Se", "Se", "In", "Se", "In", "Se", "Se", "In", "Se", "In", "Se", "Se", "In", "Se", "In", "Se", "Se", "In", "Se", "In", "Se", "Se", "In", "Se", "In", "Se", "Se", "In", "Se", "In", "Se", "Se", "In", "Se", "In", "Se", "Te", "Bi", "Se", "Bi", "Te", "Te", "Bi", "Se", "Bi", "Te", "Te", "Bi", "Se", "Bi", "Te", "Te", "Bi", "Se", "Bi", "Te", "Te", "Bi", "Se", "Bi", "Te", "Te", "Bi", "Se", "Bi", "Te", "Te", "Bi", "Se", "Bi", "Te", "Te", "Bi", "Se", "Bi", "Te", "Te", "Bi", "Se", "Bi", "Te", "Te", "Bi", "Se", "Bi", "Te", "Te", "Bi", "Se", "Bi", "Te", "Te", "Bi", "Se", "Bi", "Te"], "cell": [[14.6979, 0.0, 0.0], [-7.348949, 12.728755, 0.0], [0.0, 0.0, 31.579454]], "positions": [[-3.378259, 11.73523, 13.741733], [-1.679592, 10.116431, 12.521], [-1.693777, 10.114214, 10.009747], [-3.965997, 9.452955, 8.354164], [-3.409394, 11.731129, 7.05062], [0.594475, 10.775375, 13.719104], [2.273371, 9.115871, 12.526394], [2.258194, 9.131794, 10.014937], [-0.007887, 8.478429, 8.350632], [0.561091, 10.751691, 7.037735], [4.522328, 9.787559, 13.751425], [6.197457, 8.151159, 12.515377], [6.205194, 8.149811, 10.004377], [3.943052, 7.50893, 8.343082], [4.518239, 9.793036, 7.053949], [8.448287, 8.806477, 13.743509], [10.161739, 7.215885, 12.49954], [10.162538, 7.181643, 9.989544], [7.900942, 6.525577, 8.303982], [8.465834, 8.825206, 7.052634], [-2.280092, 7.84555, 13.742314], [-0.578111, 6.217665, 12.526468], [-0.574774, 6.202849, 10.014906], [-2.828229, 5.545129, 8.322323], [-2.266224, 7.833675, 7.047705], [1.687333, 6.837244, 13.751433], [3.351661, 5.194292, 12.503052], [3.380073, 5.209028, 9.993059], [1.130393, 4.569387, 8.348519], [1.685655, 6.852881, 7.050439], [5.625617, 5.839549, 13.684072], [7.325754, 4.239089, 12.440058], [7.338454, 4.235142, 9.933379], [5.081061, 3.586021, 8.291371], [5.630215, 5.885717, 7.022416], [9.57562, 4.910616, 13.654929], [11.307433, 3.290853, 12.474603], [11.296743, 3.271374, 9.966278], [9.039889, 2.609117, 8.267781], [9.610993, 4.907262, 7.009104], [-1.151325, 3.93433, 13.732494], [0.54283, 2.278327, 12.533837], [0.556379, 2.283783, 10.021648], [13.003929, 1.635112, 8.341125], [-1.121165, 3.916075, 7.043928], [2.824042, 2.902281, 13.722981], [4.509655, 1.275648, 12.488376], [4.521744, 1.295222, 9.97898], [2.259796, 0.644696, 8.356647], [2.807619, 2.924401, 7.041856], [6.797902, 1.941916, 13.640684], [8.509228, 0.308942, 12.463539], [8.483, 0.325111, 9.95575], [-1.137191, 12.38942, 8.312626], [6.769729, 1.94125, 7.002171], [10.751868, 1.007671, 13.685239], [5.104308, 12.068134, 12.52813], [5.083376, 12.075559, 10.016283], [2.817867, 11.423001, 8.329696], [10.756384, 0.970389, 7.024697], [-0.002757, 0.003048, 13.772934], [-5.661246, 11.097981, 12.549295], [-5.658243, 11.092104, 10.035965], [6.771419, 10.443682, 8.366066], [0.000478, -0.007029, 7.066148], [11.334866, 2.289638, 24.561686], [10.118759, 0.166704, 22.786001], [8.890405, 2.28689, 20.906634], [11.342646, 2.278834, 19.039347], [10.09339, 0.157955, 17.260946], [7.674212, 8.655639, 24.567865], [6.445961, 6.544302, 22.785741], [5.228516, 8.661152, 20.904911], [7.679604, 8.665918, 19.024241], [6.47233, 6.550668, 17.258821], [7.669571, 4.41719, 24.560442], [6.435831, 2.296078, 22.789926], [5.212287, 4.427659, 20.900794], [7.672839, 4.422464, 19.05753], [6.431678, 2.31371, 17.28328], [7.661478, 0.172454, 24.557753], [-0.912435, 10.783012, 22.777563], [5.199163, 0.181023, 20.908146], [7.653112, 0.168912, 19.041215], [-0.933811, 10.791945, 17.234669], [3.985983, 10.770645, 24.560798], [2.770585, 8.659093, 22.772151], [1.539114, 10.771164, 20.889329], [3.990357, 10.769087, 19.01502], [2.766537, 8.66617, 17.217952], [3.990701, 6.538818, 24.552007], [2.761792, 4.415532, 22.777569], [1.540084, 6.53967, 20.873767], [3.994535, 6.548682, 19.013397], [2.776037, 4.435683, 17.23429], [3.987017, 2.306658, 24.5624], [2.758337, 0.175072, 22.787515], [1.527886, 2.294348, 20.909918], [3.978762, 2.308227, 19.033656], [2.754138, 0.191593, 17.236802], [0.317158, 8.657451, 24.544586], [-0.908386, 6.538145, 22.768694], [-2.13077, 8.666621, 20.887798], [0.313964, 8.657755, 18.996217], [-0.903298, 6.524604, 17.215055], [0.312116, 4.421723, 24.551251], [-0.908876, 2.287036, 22.783011], [-2.127861, 4.408068, 20.892703], [0.315679, 4.416369, 19.003554], [-0.913289, 2.272939, 17.234742], [0.311966, 0.175207, 24.57186], [6.446049, 10.780161, 22.787064], [12.567103, 0.155484, 20.918208], [0.312744, 0.170468, 19.015269], [6.446561, 10.775916, 17.229498], [-3.352117, 10.786307, 24.563529], [-4.581313, 8.667802, 22.783707], [-5.805725, 10.788707, 20.926335], [-3.362377, 10.788375, 19.015754], [-4.568775, 8.657977, 17.235751], [-3.348044, 6.537316, 24.554004], [10.118903, 4.41623, 22.787141], [8.906557, 6.548201, 20.907892], [-3.343245, 6.537206, 19.018728], [10.126281, 4.392633, 17.273715]]}}, "notes_on_the_results": {"warnings": ["One barrier is too near zero for this method to settle the type of alignment."]}, "run_times": ["HSE06 bands of a free sheet in our DFT code, on 12×12 k-points (5 atoms): 20 s on 16 vCPUs (Intel Xeon).", "HSE06 bands of a free sheet with spin–orbit coupling in our DFT code, on 12×12 k-points (5 atoms): 940 s on 16 vCPUs (Intel Xeon).", "r²SCAN bands of a free sheet with spin–orbit coupling in our DFT code, on 24×24 k-points (5 atoms): 44 s on 16 vCPUs (AMD EPYC).", "relaxation in r²SCAN+rVV10, in our DFT code (125 atoms): 128 s on 32 vCPUs (AMD EPYC).", "single point in r²SCAN+rVV10, in our DFT code (125 atoms): 47 s on 32 vCPUs (AMD EPYC).", "single point in r²SCAN+rVV10, in our DFT code, 2 runs (60 to 65 atoms): 34 to 40 s each on 16 vCPUs (AMD EPYC)."]}